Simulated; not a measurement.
{"material": "LaAlO₃/Na₀.₅Ag₀.₅SbO₃ on Na₀.₅Ag₀.₅SbO₃(001)", "family": "junctions of perovskite oxides", "design": {"substrate": "Na0.5Ag0.5SbO3", "face": "001", "first": "LaAlO3", "second": "Na0.5Ag0.5SbO3"}, "junction": "LaAlO₃/Na₀.₅Ag₀.₅SbO₃ on Na₀.₅Ag₀.₅SbO₃(001)", "structure": "perovskite", "substrate": "Na₀.₅Ag₀.₅SbO₃", "face": "(001)", "method": {"program": "dft", "version": "0.2.0 for most permittivities and relaxations of superlattices", "settings": "PAW at 520 eV. Each layer is relaxed in r²SCAN as a strained bulk crystal. Its band edges are those of a dielectric-dependent hybrid, which is PBE0 with its share of exact exchange set once to the inverse of the layer's electronic permittivity in r²SCAN. r²SCAN adds the shifts from a finer k-mesh and from spin–orbit coupling. The potentials at the atoms of an r²SCAN superlattice line up the two layers, whose middles are held while the interfaces relax, and the barriers are the mean of its two interfaces'."}, "check_against_measurements": {"summary": "The barrier for holes was compared with five measured junctions (Schafranek et al., 2011; Treske et al., 2015; Baniecki et al., 2017; Kim et al., 2019; Hoffmann et al., 2026), which are too few for a verdict. Two of the five are photoemission values that their authors think 0.3 and 0.4 eV too small, and two more junctions were left out since laboratories disagree. Its mean error was 0.58 eV in a value, more than the measured values' mean size of 0.34 eV, and 0.43 eV in a change between two junctions, which beats predicting no change (0.73 eV) only through one of the five. Two barriers calculated as 1.1 eV were measured as 0.16 and 0.30 eV, and one calculated as −0.54 eV as 0.15 eV. HSE06, which hadn't been chosen beforehand, did better on the same five, with 0.37 eV in a value and 0.16 eV in a change. The barrier for electrons did worse than predicting no change, with a mean error of 1.2 eV on six junctions, whose values were derived from valence offsets and gaps, or from tunnelling fits that their authors call underestimates (Kim et al., 2017 and 2019; Cho et al., 2021). Alloys and the gaps are unchecked.", "properties": {"barrier for holes": {"bar": "missed, with too few cases, an error in a change of 0.43 eV, against a bar of 0.35 and 0.73 for predicting no change, and an error in a value of 0.58 eV, against a bar of 0.17", "least_change_taken_as_resolved": "0.75 eV"}}, "failed": {"barrier for electrons": "an error in a change of 0.83 eV, against a bar of 0.13 and 0.27 for predicting no change"}}, "warnings": "An alloy is one small ordered cell, the interfaces are undoped, and the atoms don't vibrate. Whether a layer could be grown, or would relax its strain, separate or take another structure, is untested. Each bulk layer keeps a centre of inversion, so a ferroelectric is calculated unpolarised. The superlattice's free planes can polarise. In five junctions with a titanate, barring their moves in the plane changed the r²SCAN line-up by up to 0.05 eV. Relaxed in the DFT code's r²SCAN, eleven alloys' lattice constants lay from 0.1% below to 0.8% above the interpolated ones, so an alloy's strains can be out by that much. Two B cations in equal amounts are in rock-salt order, whose gap may be far from a random alloy's. The layers share an AO plane at one interface and a BO₂ plane at the other, and the barriers are the mean of the two. Those planes leave no charge even where the cations' valences differ, so any electron gas is left out.", "definitions": "The barrier for electrons is the second layer's conduction edge less the first's, and that for holes is the first's valence edge less the second's. Of the four methods, the last is the result, and the only one that the check against measurements speaks of. The substrate only sets the lattice in the plane. Strain is positive under tension, against a lattice that in an alloy is interpolated linearly between calculated ones.", "barriers_from_the_first_layer_into_the_second_eV": {"r²SCAN": {"electrons": -3.149, "holes": -0.375}, "HSE06": {"electrons": -3.284, "holes": -0.219}, "dielectric-dependent hybrid": {"electrons": -3.348, "holes": -0.392}, "that hybrid with spin–orbit coupling": {"electrons": -3.347, "holes": -0.443}}, "calculated_alignment": "straddling (type I)", "layers": [{"material": "LaAlO₃", "is_an_ordered_model_of_an_alloy": false, "strains_along_the_cell_vectors_in_the_plane_percent": [2.07, 2.07], "principal_strains_in_the_plane_percent": [2.07, 2.07], "strain_along_the_growth_percent": -1.65, "mean_bonds_A": {"Al–O": 1.921}, "mean_B_O_B_angles_degrees": {"in the plane": 170.3, "across the plane": 165.5}, "electronic_permittivity_r2scan": 4.39, "share_of_exact_exchange": 0.228, "orbitals_of_the_edges_r2scan": {"valence": {"O 2p": 0.944, "La 5p": 0.006, "La 5d": 0.045}, "conduction": {"O 2s": 0.053, "O 2p": 0.028, "La 5d": 0.883, "La 4f": 0.034}}, "gap_eV": {"r²SCAN": 3.975, "HSE06": 4.874, "dielectric-dependent hybrid": 5.426, "that hybrid with spin–orbit coupling": 5.428}, "structure_before_relaxing_A": {"symbols": ["O", "O", "O", "O", "O", "O", "O", "O", "O", "O", "O", "O", "Al", "Al", "Al", "Al", "La", "La", "La", "La"], "cell": [[5.474, 0.0, 0.0], [0.0, 5.474, 0.0], [0.0, 0.0, 7.491351]], "positions": [[1.23165, 1.50535, -0.187294], [3.96865, 1.23165, 0.187294], [1.50535, 4.24235, -0.187294], [4.24235, 3.96865, 0.187294], [0.273685, 0.0, 1.872838], [2.463315, 2.737, 1.872838], [1.23165, 1.50535, 3.93297], [3.96865, 1.23165, 3.558381], [1.50535, 4.24235, 3.93297], [4.24235, 3.96865, 3.558381], [-0.273685, 0.0, 5.618513], [3.010685, 2.737, 5.618513], [0.0, 0.0, 0.0], [2.737, 2.737, 0.0], [0.0, 0.0, 3.745675], [2.737, 2.737, 3.745675], [2.737, 0.0, 1.872838], [0.0, 2.737, 1.872838], [2.737, 0.0, 5.618513], [0.0, 2.737, 5.618513]]}, "structure_after_relaxing_A": {"symbols": ["O", "O", "O", "O", "O", "O", "O", "O", "O", "O", "O", "O", "Al", "Al", "Al", "Al", "La", "La", "La", "La"], "cell": [[5.474, 0.0, 0.0], [0.0, 5.474, 0.0], [0.0, 0.0, 7.459032]], "positions": [[1.36836, 1.368642, 7.294926], [4.10536, 1.368358, 0.164107], [1.36864, 4.105642, 7.294926], [4.10564, 4.105358, 0.164107], [0.237432, 2e-06, 1.864758], [2.499568, 2.737002, 1.864758], [1.36836, 1.368642, 3.893623], [4.10536, 1.368358, 3.565409], [1.36864, 4.105642, 3.893623], [4.10564, 4.105358, 3.565409], [5.236568, -2e-06, 5.594274], [2.974432, 2.736998, 5.594274], [0.0, -0.0, 0.0], [2.737, 2.737, 0.0], [0.0, -0.0, 3.729516], [2.737, 2.737, 3.729516], [2.735139, -0.000101, 1.864758], [0.001861, 2.736899, 1.864758], [2.738861, 0.000101, 5.594274], [-0.001861, 2.737101, 5.594274]]}}, {"material": "Na₀.₅Ag₀.₅SbO₃", "is_an_ordered_model_of_an_alloy": true, "strains_along_the_cell_vectors_in_the_plane_percent": [0.0, 0.0], "principal_strains_in_the_plane_percent": [0.0, 0.0], "strain_along_the_growth_percent": 0.16, "mean_bonds_A": {"Sb–O": 1.989}, "mean_B_O_B_angles_degrees": {"in the plane": 153.7, "across the plane": 153.4}, "electronic_permittivity_r2scan": 4.91, "share_of_exact_exchange": 0.204, "orbitals_of_the_edges_r2scan": {"valence": {"O 2s": 0.006, "O 2p": 0.382, "Ag 4d": 0.608}, "conduction": {"O 2s": 0.188, "O 2p": 0.403, "Sb 5s": 0.291, "Na 3s": 0.045, "Ag 5s": 0.051, "Ag 4d": 0.02}}, "gap_eV": {"r²SCAN": 0.451, "HSE06": 1.371, "dielectric-dependent hybrid": 1.686, "that hybrid with spin–orbit coupling": 1.638}, "structure_before_relaxing_A": {"symbols": ["O", "O", "O", "O", "O", "O", "O", "O", "O", "O", "O", "O", "Sb", "Sb", "Sb", "Sb", "Na", "Ag", "Na", "Ag"], "cell": [[5.474, 0.0, 0.0], [0.0, 5.474, 0.0], [0.0, 0.0, 7.741]], "positions": [[1.23165, 1.50535, -0.193535], [3.96865, 1.23165, 0.193535], [1.50535, 4.24235, -0.193535], [4.24235, 3.96865, 0.193535], [0.273686, 0.0, 1.93525], [2.463314, 2.737, 1.93525], [1.23165, 1.50535, 4.064035], [3.96865, 1.23165, 3.676965], [1.50535, 4.24235, 4.064035], [4.24235, 3.96865, 3.676965], [-0.273686, 0.0, 5.80575], [3.010686, 2.737, 5.80575], [0.0, 0.0, 0.0], [2.737, 2.737, 0.0], [0.0, 0.0, 3.8705], [2.737, 2.737, 3.8705], [2.737, 0.0, 1.93525], [0.0, 2.737, 1.93525], [2.737, 0.0, 5.80575], [0.0, 2.737, 5.80575]]}, "structure_after_relaxing_A": {"symbols": ["O", "O", "O", "O", "O", "O", "O", "O", "O", "O", "O", "O", "Sb", "Sb", "Sb", "Sb", "Na", "Ag", "Na", "Ag"], "cell": [[5.474, 0.0, 0.0], [0.0, 5.474, 0.0], [0.0, 0.0, 7.753705]], "positions": [[1.185465, 1.547628, 7.369781], [3.854734, 1.126295, 0.271292], [1.619266, 4.347705, 7.482414], [4.288535, 3.926372, 0.383924], [0.451453, 0.141553, 1.938426], [2.295692, 2.773891, 1.938426], [1.185465, 1.547628, 4.260777], [3.854734, 1.126295, 3.605561], [1.619266, 4.347705, 4.148144], [4.288535, 3.926372, 3.492928], [5.022547, -0.141553, 5.815279], [3.178308, 2.700109, 5.815279], [-0.0, -0.0, -0.0], [2.737, 2.737, -0.0], [-0.0, -0.0, 3.876853], [2.737, 2.737, 3.876853], [2.772348, -0.163386, 1.938426], [-0.01386, 2.621721, 1.938426], [2.701652, 0.163386, 5.815279], [0.01386, 2.852279, 5.815279]]}}], "superlattice": {"thicknesses_A": {"LaAlO₃": 20.5, "Na₀.₅Ag₀.₅SbO₃": 25.2}, "atoms_held": [1, 3, 6, 8, 11, 14, 17, 20, 23, 26, 29, 31, 34, 36, 39, 42, 45, 48, 51, 53, 56, 59, 63, 66, 70, 73, 76, 79, 82, 85, 89, 92, 95, 98, 102, 105, 108, 111, 115, 118], "structure_before_relaxing_A": {"symbols": ["O", "O", "O", "O", "O", "O", "O", "O", "O", "O", "O", "O", "O", "O", "O", "O", "O", "O", "O", "O", "O", "O", "O", "O", "O", "O", "O", "O", "O", "O", "O", "O", "O", "Al", "Al", "Al", "Al", "Al", "Al", "Al", "Al", "Al", "Al", "Al", "La", "La", "La", "La", "La", "La", "La", "La", "La", "La", "La", "O", "O", "O", "O", "O", "O", "O", "O", "O", "O", "O", "O", "O", "O", "O", "O", "O", "O", "O", "O", "O", "O", "O", "O", "O", "O", "O", "O", "O", "O", "O", "O", "O", "O", "O", "O", "O", "O", "O", "Sb", "Sb", "Sb", "Sb", "Sb", "Sb", "Sb", "Sb", "Sb", "Sb", "Sb", "Sb", "Sb", "Na", "Na", "Na", "Ag", "Ag", "Ag", "Na", "Na", "Na", "Na", "Ag", "Ag", "Ag"], "cell": [[5.474, 0.0, 0.0], [0.0, 5.474, 0.0], [0.0, 0.0, 45.711879]], "positions": [[1.36836, 1.368642, 45.547773], [1.36836, 1.368642, 7.294926], [1.36836, 1.368642, 14.753958], [4.10536, 1.368358, 7.623139], [4.10536, 1.368358, 15.082171], [1.36864, 4.105642, 45.547773], [1.36864, 4.105642, 7.294926], [1.36864, 4.105642, 14.753958], [4.10564, 4.105358, 7.623139], [4.10564, 4.105358, 15.082171], [0.237432, 2e-06, 1.864758], [0.237432, 2e-06, 9.32379], [0.237432, 2e-06, 16.782822], [2.499568, 2.737002, 1.864758], [2.499568, 2.737002, 9.32379], [2.499568, 2.737002, 16.782822], [1.36836, 1.368642, 3.893623], [1.36836, 1.368642, 11.352655], [1.36836, 1.368642, 18.811687], [4.10536, 1.368358, 3.565409], [4.10536, 1.368358, 11.024441], [4.10536, 1.368358, 18.483473], [1.36864, 4.105642, 3.893623], [1.36864, 4.105642, 11.352655], [1.36864, 4.105642, 18.811687], [4.10564, 4.105358, 3.565409], [4.10564, 4.105358, 11.024441], [4.10564, 4.105358, 18.483473], [5.236568, 5.473998, 5.594274], [5.236568, 5.473998, 13.053306], [2.974432, 2.736998, 5.594274], [2.974432, 2.736998, 13.053306], [2.974432, 2.736998, 20.512338], [0.0, 0.0, -0.0], [0.0, 0.0, 7.459032], [0.0, 0.0, 14.918064], [2.737, 2.737, 7.459032], [2.737, 2.737, 14.918064], [0.0, 0.0, 3.729516], [0.0, 0.0, 11.188548], [0.0, 0.0, 18.64758], [2.737, 2.737, 3.729516], [2.737, 2.737, 11.188548], [2.737, 2.737, 18.64758], [2.735139, 5.473899, 1.864758], [2.735139, 5.473899, 9.32379], [2.735139, 5.473899, 16.782822], [0.001861, 2.736899, 1.864758], [0.001861, 2.736899, 9.32379], [0.001861, 2.736899, 16.782822], [2.738861, 0.000101, 5.594274], [2.738861, 0.000101, 13.053306], [5.472139, 2.737101, 5.594274], [5.472139, 2.737101, 13.053306], [5.472139, 2.737101, 20.512338], [1.185465, 1.547628, 22.06684], [1.185465, 1.547628, 29.820545], [1.185465, 1.547628, 37.57425], [3.854734, 1.126295, 22.722056], [3.854734, 1.126295, 30.475761], [3.854734, 1.126295, 38.229466], [3.854734, 1.126295, 0.271292], [1.619266, 4.347705, 22.179473], [1.619266, 4.347705, 29.933178], [1.619266, 4.347705, 37.686883], [4.288535, 3.926372, 22.834688], [4.288535, 3.926372, 30.588393], [4.288535, 3.926372, 38.342098], [4.288535, 3.926372, 0.383924], [0.451453, 0.141553, 24.38919], [0.451453, 0.141553, 32.142895], [0.451453, 0.141553, 39.8966], [2.295692, 2.773891, 24.38919], [2.295692, 2.773891, 32.142895], [2.295692, 2.773891, 39.8966], [1.185465, 1.547628, 26.711541], [1.185465, 1.547628, 34.465246], [1.185465, 1.547628, 42.218951], [3.854734, 1.126295, 26.056325], [3.854734, 1.126295, 33.81003], [3.854734, 1.126295, 41.563735], [1.619266, 4.347705, 26.598908], [1.619266, 4.347705, 34.352613], [1.619266, 4.347705, 42.106318], [4.288535, 3.926372, 25.943692], [4.288535, 3.926372, 33.697397], [4.288535, 3.926372, 41.451102], [5.022547, 5.332447, 20.512338], [5.022547, 5.332447, 28.266043], [5.022547, 5.332447, 36.019748], [5.022547, 5.332447, 43.773453], [3.178308, 2.700109, 28.266043], [3.178308, 2.700109, 36.019748], [3.178308, 2.700109, 43.773453], [-0.0, 0.0, 22.450764], [-0.0, 0.0, 30.204469], [-0.0, 0.0, 37.958174], [2.737, 2.737, 22.450764], [2.737, 2.737, 30.204469], [2.737, 2.737, 37.958174], [2.737, 2.737, -0.0], [-0.0, 0.0, 26.327617], [-0.0, 0.0, 34.081322], [-0.0, 0.0, 41.835027], [2.737, 2.737, 26.327617], [2.737, 2.737, 34.081322], [2.737, 2.737, 41.835027], [2.772348, 5.310614, 24.38919], [2.772348, 5.310614, 32.142895], [2.772348, 5.310614, 39.8966], [5.46014, 2.621721, 24.38919], [5.46014, 2.621721, 32.142895], [5.46014, 2.621721, 39.8966], [2.701652, 0.163386, 20.512338], [2.701652, 0.163386, 28.266043], [2.701652, 0.163386, 36.019748], [2.701652, 0.163386, 43.773453], [0.01386, 2.852279, 28.266043], [0.01386, 2.852279, 36.019748], [0.01386, 2.852279, 43.773453]]}, "structure_after_relaxing_A": {"symbols": ["O", "O", "O", "O", "O", "O", "O", "O", "O", "O", "O", "O", "O", "O", "O", "O", "O", "O", "O", "O", "O", "O", "O", "O", "O", "O", "O", "O", "O", "O", "O", "O", "O", "Al", "Al", "Al", "Al", "Al", "Al", "Al", "Al", "Al", "Al", "Al", "La", "La", "La", "La", "La", "La", "La", "La", "La", "La", "La", "O", "O", "O", "O", "O", "O", "O", "O", "O", "O", "O", "O", "O", "O", "O", "O", "O", "O", "O", "O", "O", "O", "O", "O", "O", "O", "O", "O", "O", "O", "O", "O", "O", "O", "O", "O", "O", "O", "O", "Sb", "Sb", "Sb", "Sb", "Sb", "Sb", "Sb", "Sb", "Sb", "Sb", "Sb", "Sb", "Sb", "Na", "Na", "Na", "Ag", "Ag", "Ag", "Na", "Na", "Na", "Na", "Ag", "Ag", "Ag"], "cell": [[5.474, 0.0, 0.0], [0.0, 5.474, 0.0], [0.0, 0.0, 45.711879]], "positions": [[1.35821, 1.35549, 45.575605], [1.36836, 1.368642, 7.294926], [1.363728, 1.37284, 14.745049], [4.10536, 1.368358, 7.623139], [4.101142, 1.366369, 15.066145], [1.393583, 4.155743, 45.612531], [1.36864, 4.105642, 7.294926], [1.364511, 4.103764, 14.739646], [4.10564, 4.105358, 7.623139], [4.100544, 4.110293, 15.061306], [0.226808, 0.016794, 1.852199], [0.237432, 2e-06, 9.32379], [0.228583, -0.007219, 16.764715], [2.49173, 2.716492, 1.883225], [2.499568, 2.737002, 9.32379], [2.515036, 2.746176, 16.764318], [1.374749, 1.366258, 3.90119], [1.36836, 1.368642, 11.352655], [1.339426, 1.397497, 18.755256], [4.10368, 1.378659, 3.586025], [4.10536, 1.368358, 11.024441], [4.139837, 1.405236, 18.458142], [1.363632, 4.094686, 3.885642], [1.36864, 4.105642, 11.352655], [1.34955, 4.091241, 18.771753], [4.091896, 4.103981, 3.572955], [4.10564, 4.105358, 11.024441], [4.128513, 4.083603, 18.474589], [5.238739, 5.468372, 5.591895], [5.236568, 5.473998, 13.053306], [2.970339, 2.742569, 5.607069], [2.974432, 2.736998, 13.053306], [3.016505, 2.648169, 20.555943], [-0.012629, 0.00576, -0.128027], [0.0, 0.0, 7.459032], [-0.003914, 0.000514, 14.911155], [2.737, 2.737, 7.459032], [2.740975, 2.738035, 14.910737], [-0.011556, -0.000345, 3.722675], [0.0, 0.0, 11.188548], [0.007701, 0.017517, 18.620668], [2.743007, 2.735294, 3.770546], [2.737, 2.737, 11.188548], [2.7307, 2.731314, 18.61709], [2.695568, 5.474403, 1.88356], [2.735139, 5.473899, 9.32379], [2.739693, 5.471146, 16.825769], [-0.00099, 2.728501, 1.88464], [0.001861, 2.736899, 9.32379], [0.011774, 2.740601, 16.730066], [2.738778, -0.00238, 5.608224], [2.738861, 0.000101, 13.053306], [5.473295, 2.736194, 5.609101], [5.472139, 2.737101, 13.053306], [5.47549, 2.786423, 20.272168], [1.107841, 1.597285, 22.195541], [1.185465, 1.547628, 29.820545], [1.186039, 1.543762, 37.560461], [3.824473, 1.077545, 22.796335], [3.854734, 1.126295, 30.475761], [3.849879, 1.125368, 38.218427], [4.099994, 1.339582, 0.253482], [1.575617, 4.295409, 22.124714], [1.619266, 4.347705, 29.933178], [1.614098, 4.345587, 37.673154], [4.373919, 3.80669, 22.674416], [4.288535, 3.926372, 30.588393], [4.286424, 3.925246, 38.33334], [4.121298, 4.110057, 0.288345], [0.452249, 0.073102, 24.405392], [0.451453, 0.141553, 32.142895], [0.451258, 0.148996, 39.903527], [2.314671, 2.848361, 24.405635], [2.295692, 2.773891, 32.142895], [2.280929, 2.776187, 39.865648], [1.185134, 1.548317, 26.696459], [1.185465, 1.547628, 34.465246], [1.187703, 1.572228, 42.220224], [3.860855, 1.132914, 26.050184], [3.854734, 1.126295, 33.81003], [3.849363, 1.126324, 41.53875], [1.61955, 4.347363, 26.63297], [1.619266, 4.347705, 34.352613], [1.634401, 4.351065, 42.080885], [4.286046, 3.930508, 25.952635], [4.288535, 3.926372, 33.697397], [4.29161, 3.926816, 41.434048], [5.142096, 5.468128, 20.561663], [5.013712, 5.339828, 28.268474], [5.022547, 5.332447, 36.019748], [5.100202, 5.374383, 43.775498], [3.18474, 2.688032, 28.268381], [3.178308, 2.700109, 36.019748], [3.195535, 2.721181, 43.701949], [-0.010631, -0.014851, 22.479098], [0.0, 0.0, 30.204469], [0.000735, 0.001395, 37.968339], [2.730845, 2.701246, 22.475619], [2.737, 2.737, 30.204469], [2.734081, 2.737533, 37.947115], [2.743456, 2.741848, -0.134056], [-0.000571, -0.004447, 26.343666], [0.0, 0.0, 34.081322], [-0.004334, 0.000688, 41.865721], [2.739419, 2.739666, 26.342719], [2.737, 2.737, 34.081322], [2.739011, 2.737357, 41.779346], [2.756087, 5.293108, 24.441959], [2.772348, 5.310614, 32.142895], [2.77065, 5.311537, 39.893931], [5.458416, 2.609262, 24.429098], [5.46014, 2.621721, 32.142895], [5.448532, 2.613686, 39.891225], [2.739413, 0.031626, 20.280431], [2.70207, 0.169588, 28.28909], [2.701652, 0.163386, 36.019748], [2.726179, 0.102735, 43.745867], [0.018488, 2.851237, 28.276912], [0.01386, 2.852279, 36.019748], [0.067962, 2.838149, 43.816881]]}}, "run_times": ["r²SCAN relaxation of a strained layer in the DFT code, 4 runs (20 atoms): 23 to 38 s each on 16 vCPUs (AMD EPYC, Intel Xeon).", "r²SCAN bands and permittivity of a strained layer in the DFT code, 2 runs (20 atoms): 66 to 81 s each on 16 vCPUs (AMD EPYC, Intel Xeon).", "r²SCAN, HSE06, dielectric-dependent hybrid and spin–orbit levels of a strained layer in the DFT code, 2 runs (20 atoms): 170 to 197 s each on 16 vCPUs (Intel Xeon).", "r²SCAN relaxation of the superlattice (120 atoms): 267 s on 16 vCPUs (Intel Xeon)."]}